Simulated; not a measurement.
{"formula": "SrCa2SnTe4", "space_group": "P2/m", "property": "dielectric response", "method": {"name": "r²SCAN perturbation theory for the field, and r²SCAN+rVV10 finite displacements for the vibrations, at 0 K", "program": "dft", "known_error": "In our tests against measurements, in r²SCAN, electronic permittivities of main-group and closed-shell compounds were typically 4% too high (65 crystals), and static ones from 20 to 40 were 16% off (20, mostly measured at room temperature)."}, "notes": ["The indices and the reflectance, at normal incidence, hold well below the gap and above the vibrations, and the polarisability is by Clausius and Mossotti's relation. A single permittivity is a mean over directions, and the single index and the reflectance follow from the mean electronic permittivity. The principal indices are listed lowest first, and the birefringence is their spread.", "Tensors have x along a and y in the plane of a and b, and a Born tensor is that of the atom at its site's listed position, with a row for each direction of the field. An element's sites are numbered in the structure's order.", "The listed frequencies are harmonic, at Γ and transverse, with each degenerate set given once. Stability away from Γ wasn't calculated.", "The values leave out spin–orbit coupling.", "The remaining notes are on the crystal's structure and ground state.", "The gap in r²SCAN+rVV10 is typically 20 to 30% too narrow, by our tests."], "values": {"static_permittivity": 24.9, "electronic_permittivity": 7.86, "ionic_permittivity": 17.1, "refractive_index": 2.8, "principal_refractive_indices": [2.74, 2.803, 2.864], "birefringence": 0.124, "reflectance_below_the_gap": 0.225, "electronic_polarisability_Å3_per_formula_unit": 44.4, "static_permittivity_tensor": [[20.4, 0, -2.0], [0, 33.8, 0], [-2.0, 0, 20.6]], "electronic_permittivity_tensor": [[7.53, 0, -0.09], [0, 8.2, 0], [-0.09, 0, 7.83]], "born_charges_e": [{"site": "Sr", "mean": 2.23, "tensor": [[2.71, 0, 0.29], [0, 2.2, 0], [0.22, 0, 1.78]]}, {"site": "Ca1", "mean": 2.95, "tensor": [[3.19, 0, 0.14], [0, 2.58, 0], [0.14, 0, 3.08]]}, {"site": "Ca2", "mean": 2.2, "tensor": [[1.63, 0, -0.2], [0, 2.27, 0], [-0.13, 0, 2.69]]}, {"site": "Sn", "mean": 3.91, "tensor": [[3.44, 0, -0.33], [0, 4.67, 0], [-0.35, 0, 3.63]]}, {"site": "Te1", "mean": -3.0, "tensor": [[-2.51, 0, -0.44], [0, -3.59, 0], [-0.5, 0, -2.91]]}, {"site": "Te2", "mean": -2.65, "tensor": [[-2.98, 0, 0.5], [0, -2.28, 0], [0.56, 0, -2.68]]}], "infrared_active_frequencies_cm-1": [43, 47, 54, 64, 75, 86, 117, 126, 132, 143, 151, 160, 165, 189, 197], "permittivity_that_each_adds": [2.99, 0.04, 4.06, 1.74, 1.75, 2.2, 0.16, 0.81, 0.36, 0.8, 0.97, 0.27, 0.51, 0.22, 0.19], "other_optical_frequencies_cm-1": [87, 89, 95, 97, 106, 116], "highest_polar_longitudinal_frequency_cm-1": 217}, "structure": {"cell": {"a": 7.885, "b": 4.548, "c": 7.912, "beta": 109.41}, "sites": [["Sr", "1a", 0, 0, 0], ["Ca", "1f", 0, 0.5, 0.5], ["Ca", "1g", 0.5, 0, 0.5], ["Sn", "1e", 0.5, 0.5, 0], ["Te", "2m", 0.2536, 0, 0.7444], ["Te", "2n", 0.2584, 0.5, 0.2593]], "relaxed_in": "r²SCAN+rVV10", "starting_structure": "a calculated one from the Alexandria database"}, "ground_state": {"method": "r²SCAN+rVV10", "program": "dft", "energy_above_hull_meV_per_atom": 35, "magnetic_order": "none"}, "notes_on_the_results": {"notes": ["Of the 17.1 that the ions add to the mean permittivity, 4.06 comes from the vibration at 54 cm⁻¹ (kinetic energy 67% Te and 22% Sn), 2.99 from that at 43 cm⁻¹ (63% Sn and 25% Te) and 2.20 from that at 86 cm⁻¹ (52% Sn and 36% Te). The polar vibrations' mean frequency, weighted by what each adds and taken over inverse squares, is 64 cm⁻¹.", "The lowest optical vibration's kinetic energy is 63% Sn and 25% Te, and the highest one's 85% Ca.", "The structure's symmetry forbids piezoelectricity."]}, "run_times": {"this_property": ["r²SCAN+rVV10 finite-difference Γ-point phonons with their ground state (8 atoms, 54 k-points): 74 s on 16 vCPUs (Intel Xeon).", "r²SCAN DFPT permittivity and Born charges with their ground state (8 atoms, 54 k-points, 250-point k-mesh for the density and further k-points of its own for the field's response): 61 s on 16 vCPUs (Intel Xeon).", "Together these used 36 vCPU-minutes."]}}